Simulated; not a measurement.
{"formula": "YNi7O12", "space_group": "Im-3", "property": "plasma frequency and Fermi velocity", "method": {"name": "r²SCAN+U (U = 2.4 eV on Ni)", "program": "The DFT code and BoltzTraP2 26.3.1", "known_error": "In our tests on 28 metals, its plasma frequencies missed the measured ones by 13% in the median and were mostly too high, most of all in the magnets Fe and FeSn, at 1.7 and 2.6 times the measured."}, "notes": ["BoltzTraP2 interpolated the bands from 433 irreducible k-points. The sums over the Fermi surface are at 300 K, without spin–orbit coupling. The plasma frequency is Drude's, unscreened. All electrons are taken to have one mean free path λ, which isn't calculated. Correlations that make electrons heavier are left out.", "These figures depend on the U, and this method can leave a real Mott insulator metallic.", "These are the figures of the magnetic order that is given, and can change much with that order.", "The remaining notes are on the crystal's structure and ground state.", "r²SCAN+U can choose the wrong magnetic order, or give one to a crystal that really has none."], "caution": "The crystal's structure or ground state is in some doubt; see the notes after the results.", "structure": {"cell": {"a": 7.189}, "sites": [["Y", "2a", 0, 0, 0], ["Ni", "6b", 0, 0.5, 0.5], ["Ni", "8c", 0.25, 0.25, 0.25], ["O", "24g", 0, 0.1744, 0.3071]], "relaxed_in": "r²SCAN+U (U = 2.4 eV on Ni)", "starting_structure": "a calculated one from the Open Quantum Materials Database"}, "values": {"plasma_frequency_eV": 2.61, "rms_fermi_velocity_1e5_m_per_s": 3.93, "resistivity_times_mean_free_path_1e-16_ohm_m2": 31.2, "spin_polarisation_of_current_percent": 100}, "ground_state": {"method": "r²SCAN+U", "program": "dft", "energy_above_hull_meV_per_atom": 72, "magnetic_order": "ferromagnetic"}, "notes_on_the_results": {"notes": ["The mean plasma frequency is 2.61 eV for the majority spin and 0.00 eV for the minority spin, which add in squares. In these sums the two spins have 0.16 and 0.00 states per eV and atom. With one relaxation time, the current's spin polarisation is 100%, in favour of the majority spin.", "The remaining notes are on the crystal's structure and ground state.", "The Ni ions lie on a symmetry axis and, by a rough count from the net moment, may have their d level partly filled, and no run started from a Jahn–Teller distortion that alternates from ion to ion. So r²SCAN+U could have missed a gap that needs such a distortion, or an order of the orbitals or charges.", "The crystal comes out as a metal with its U, which suits insulators: a U favours moments, and an order of charges or orbitals that would open a gap can be missed."]}, "run_times": {"this_property": ["r²SCAN+U single point with band energies, 8 runs (20 atoms, 8×8×8 k-mesh, spin-polarised): from 15 s (bands at 35 k-points) to 58 s (bands at 320 k-points) on 16 vCPUs, summing to 5.0 min.", "BoltzTraP2, band interpolation and Boltzmann transport, 4 runs (20 atoms, 8 bands): from 3 s (159 irreducible k-points) to 5 s (433 irreducible k-points) on 4 vCPUs (AMD EPYC), summing to 16 s.", "Together these used 81 vCPU-minutes."]}}